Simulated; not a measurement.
{"series": "Core levels after a step on several surfaces: Hf(NEt₂)₄ binds at X–H and loses NEt₂ as HNEt₂", "what_changes": "the surface", "about": "These values are gathered from the members' own records, and the series may have further members that aren't given here. A pair of members is compared in the methods that have both. The methods disagree on it if two put it in opposite orders, each by more than any stated margin, and it's otherwise too close to tell if one is within that margin. Signs are counted likewise. A percentage is null where the mean size is within the margin. Agreement between methods doesn't show that they're right.", "quantities": [{"quantity": "Hf 4f7/2 binding energy from the clean face's vacuum level, in eV", "methods_and_checks": ["Plane-wave PAW DFT in VASP 6.6.1, as the difference of total energies with and without a core hole, corrected on a surface for the hole's periodic images. Each functional takes the same structure, which r²SCAN+rVV10 in our DFT code relaxed, mostly from a learned potential's proposal. Each element's binding energies are tied to one measured line, so the functionals' agreement on their size shows little, and it's their changes between members that test them. The runs have a frozen core, and on our test molecules r²SCAN's 2p shifts of Al, Si, P and S were on average 6 to 7% larger than all-electron PySCF's, by up to 0.6 eV, and some metals' were off by as large a share or more. A small shift whose initial- and final-state parts nearly cancel can be off by a larger one. A member with unlike atoms of an element gives the sort that its note names. Unless the quantity names an element, that atom can be of another element from one member to the next, as the one that binds comes first. Outside metals each face has its own zero, its vacuum level, so a change of binding energy between faces includes that of their potentials, and spectra wouldn't show it as it stands. Members can differ in their site and coverage, and their own records have the known errors."], "members": [{"member": "Si(100)-(2×1), with one H on each dimer atom", "note": "4f7/2 of Hf in C12H30HfN3, bonded to 3 N, and to Si of the surface; its sort is unchecked against measurements", "r²SCAN": 20.08, "HSE06": 20.04, "PBEsol": 19.81}, {"member": "hydroxylated monoclinic HfO₂(-111), with 2.3 terminal OH and 2.3 bridging OH per nm²", "note": "4f7/2 of Hf in C12H30HfN3, bonded to 3 N and C, and to 2 O of the surface; its sort is unchecked against measurements", "r²SCAN": 20.66, "HSE06": 20.66, "PBEsol": 20.34}, {"member": "hydroxylated α-Al₂O₃(0001), with 15.3 bridging OH per nm²", "note": "4f7/2 of Hf in C12H30HfN3, bonded to 3 N, and to 3 O of the surface; its own record has a doubt; its sort is unchecked against measurements", "r²SCAN": 19.47, "HSE06": 19.46, "PBEsol": 19.15}, {"member": "α-cristobalite SiO₂(101) with 4.9 single silanols per nm²", "note": "4f7/2 of Hf in C12H30HfN3, bonded to 3 N, and to 2 O of the surface; its own record has a doubt; its sort is unchecked against measurements", "r²SCAN": 20.87, "HSE06": 20.88, "PBEsol": 20.56}, {"member": "β-Si₃N₄(0001) with 6.0 NH₂ and 6.0 NH per nm²", "note": "4f7/2 of Hf in C12H30HfN3, bonded to 3 N, and to 2 N of the surface; its sort is unchecked against measurements", "r²SCAN": 19.33, "HSE06": 19.32, "PBEsol": 19.02}], "agreement": {"margin": 0.1, "all methods": {"on_each_member's_sign": {"agree": 5, "disagree": 0}, "on_each_pair's_order": {"agree": 10, "disagree": 0}}, "HSE06 against r²SCAN": {"on_each_member's_sign": {"agree": 5, "disagree": 0}, "on_each_pair's_order": {"agree": 10, "disagree": 0}, "mean_difference": -0.01, "mean_absolute_difference_as_percent_of_the_mean_size": 0.1, "mean_absolute_difference_in_changes_between_members_as_percent_of_their_mean_size": 2.6}, "PBEsol against r²SCAN": {"on_each_member's_sign": {"agree": 5, "disagree": 0}, "on_each_pair's_order": {"agree": 10, "disagree": 0}, "mean_difference": -0.306, "mean_absolute_difference_as_percent_of_the_mean_size": 1.5, "mean_absolute_difference_in_changes_between_members_as_percent_of_their_mean_size": 2.6}}}, {"quantity": "N 1s binding energy from the clean face's vacuum level, in eV", "methods_and_checks": ["Plane-wave PAW DFT in VASP 6.6.1, as the difference of total energies with and without a core hole, corrected on a surface for the hole's periodic images. Each functional takes the same structure, which r²SCAN+rVV10 in our DFT code relaxed, mostly from a learned potential's proposal. Each element's binding energies are tied to one measured line, so the functionals' agreement on their size shows little, and it's their changes between members that test them. The runs have a frozen core, and on our test molecules r²SCAN's 2p shifts of Al, Si, P and S were on average 6 to 7% larger than all-electron PySCF's, by up to 0.6 eV, and some metals' were off by as large a share or more. A small shift whose initial- and final-state parts nearly cancel can be off by a larger one. A member with unlike atoms of an element gives the sort that its note names. Unless the quantity names an element, that atom can be of another element from one member to the next, as the one that binds comes first. Outside metals each face has its own zero, its vacuum level, so a change of binding energy between faces includes that of their potentials, and spectra wouldn't show it as it stands. Members can differ in their site and coverage, and their own records have the known errors."], "members": [{"member": "Si(100)-(2×1), with one H on each dimer atom", "note": "1s of N in C12H30HfN3, bonded to 2 C and Hf; its sort is unchecked against measurements", "r²SCAN": 402.62, "HSE06": 402.64, "PBEsol": 402.79}, {"member": "hydroxylated monoclinic HfO₂(-111), with 2.3 terminal OH and 2.3 bridging OH per nm²", "note": "1s of N in C12H30HfN3, bonded to 2 C and Hf, and to Hf of the surface; its sort is unchecked against measurements", "r²SCAN": 402.87, "HSE06": 402.97, "PBEsol": 403.0}, {"member": "hydroxylated α-Al₂O₃(0001), with 15.3 bridging OH per nm²", "note": "1s of N in C12H30HfN3, bonded to 2 C and Hf; its own record has a doubt; its sort is unchecked against measurements", "r²SCAN": 401.09, "HSE06": 401.11, "PBEsol": 401.28}, {"member": "α-cristobalite SiO₂(101) with 4.9 single silanols per nm²", "note": "1s of N in C12H30HfN3, bonded to 2 C and Hf; its own record has a doubt; its sort is unchecked against measurements", "r²SCAN": 402.75, "HSE06": 402.8, "PBEsol": 402.95}, {"member": "β-Si₃N₄(0001) with 6.0 NH₂ and 6.0 NH per nm²", "note": "1s of N in C12H30HfN3, bonded to 2 C and Hf; its sort is unchecked against measurements", "r²SCAN": 401.22, "HSE06": 401.26, "PBEsol": 401.41}], "agreement": {"margin": 0.1, "all methods": {"on_each_member's_sign": {"agree": 5, "disagree": 0}, "on_each_pair's_order": {"agree": 9, "disagree": 0, "too_close_to_tell": 1}}, "HSE06 against r²SCAN": {"on_each_member's_sign": {"agree": 5, "disagree": 0}, "on_each_pair's_order": {"agree": 10, "disagree": 0}, "mean_difference": 0.046, "mean_absolute_difference_as_percent_of_the_mean_size": 0.0, "mean_absolute_difference_in_changes_between_members_as_percent_of_their_mean_size": 3.7}, "PBEsol against r²SCAN": {"on_each_member's_sign": {"agree": 5, "disagree": 0}, "on_each_pair's_order": {"agree": 9, "disagree": 0, "too_close_to_tell": 1}, "mean_difference": 0.176, "mean_absolute_difference_as_percent_of_the_mean_size": 0.0, "mean_absolute_difference_in_changes_between_members_as_percent_of_their_mean_size": 3.1}}}, {"quantity": "C 1s binding energy from the clean face's vacuum level, in eV", "methods_and_checks": ["Plane-wave PAW DFT in VASP 6.6.1, as the difference of total energies with and without a core hole, corrected on a surface for the hole's periodic images. Each functional takes the same structure, which r²SCAN+rVV10 in our DFT code relaxed, mostly from a learned potential's proposal. Each element's binding energies are tied to one measured line, so the functionals' agreement on their size shows little, and it's their changes between members that test them. The runs have a frozen core, and on our test molecules r²SCAN's 2p shifts of Al, Si, P and S were on average 6 to 7% larger than all-electron PySCF's, by up to 0.6 eV, and some metals' were off by as large a share or more. A small shift whose initial- and final-state parts nearly cancel can be off by a larger one. A member with unlike atoms of an element gives the sort that its note names. Unless the quantity names an element, that atom can be of another element from one member to the next, as the one that binds comes first. Outside metals each face has its own zero, its vacuum level, so a change of binding energy between faces includes that of their potentials, and spectra wouldn't show it as it stands. Members can differ in their site and coverage, and their own records have the known errors."], "members": [{"member": "Si(100)-(2×1), with one H on each dimer atom", "note": "1s of C in C12H30HfN3, bonded to 2 H, N and C; its sort is unchecked against measurements", "r²SCAN": 290.77, "HSE06": 290.78, "PBEsol": 290.77}, {"member": "hydroxylated monoclinic HfO₂(-111), with 2.3 terminal OH and 2.3 bridging OH per nm²", "note": "1s of C in C12H30HfN3, bonded to 2 H, N and C; its sort is unchecked against measurements", "r²SCAN": 290.55, "HSE06": 290.59, "PBEsol": 290.55}, {"member": "hydroxylated α-Al₂O₃(0001), with 15.3 bridging OH per nm²", "note": "1s of C in C12H30HfN3, bonded to 2 H, N and C; its own record has a doubt; its sort is unchecked against measurements", "r²SCAN": 289.17, "HSE06": 289.19, "PBEsol": 289.2}, {"member": "α-cristobalite SiO₂(101) with 4.9 single silanols per nm²", "note": "1s of C in C12H30HfN3, bonded to 2 H, N and C; its own record has a doubt; its sort is unchecked against measurements", "r²SCAN": 290.52, "HSE06": 290.57, "PBEsol": 290.51}, {"member": "β-Si₃N₄(0001) with 6.0 NH₂ and 6.0 NH per nm²", "note": "1s of C in C12H30HfN3, bonded to 2 H, N and C; its sort is unchecked against measurements", "r²SCAN": 289.4, "HSE06": 289.43, "PBEsol": 289.42}], "agreement": {"margin": 0.1, "all methods": {"on_each_member's_sign": {"agree": 5, "disagree": 0}, "on_each_pair's_order": {"agree": 9, "disagree": 0, "too_close_to_tell": 1}}, "HSE06 against r²SCAN": {"on_each_member's_sign": {"agree": 5, "disagree": 0}, "on_each_pair's_order": {"agree": 9, "disagree": 0, "too_close_to_tell": 1}, "mean_difference": 0.03, "mean_absolute_difference_as_percent_of_the_mean_size": 0.0, "mean_absolute_difference_in_changes_between_members_as_percent_of_their_mean_size": 2.3}, "PBEsol against r²SCAN": {"on_each_member's_sign": {"agree": 5, "disagree": 0}, "on_each_pair's_order": {"agree": 9, "disagree": 0, "too_close_to_tell": 1}, "mean_difference": 0.008, "mean_absolute_difference_as_percent_of_the_mean_size": 0.0, "mean_absolute_difference_in_changes_between_members_as_percent_of_their_mean_size": 2.3}}}, {"quantity": "shift from the substrate's own line, of a surface atom that the species has changed, in eV", "methods_and_checks": ["Plane-wave PAW DFT in VASP 6.6.1, as the difference of total energies with and without a core hole, corrected on a surface for the hole's periodic images. Each functional takes the same structure, which r²SCAN+rVV10 in our DFT code relaxed, mostly from a learned potential's proposal. Each element's binding energies are tied to one measured line, so the functionals' agreement on their size shows little, and it's their changes between members that test them. The runs have a frozen core, and on our test molecules r²SCAN's 2p shifts of Al, Si, P and S were on average 6 to 7% larger than all-electron PySCF's, by up to 0.6 eV, and some metals' were off by as large a share or more. A small shift whose initial- and final-state parts nearly cancel can be off by a larger one. A member with unlike atoms of an element gives the sort that its note names. Unless the quantity names an element, that atom can be of another element from one member to the next, as the one that binds comes first. Outside metals each face has its own zero, its vacuum level, so a change of binding energy between faces includes that of their potentials, and spectra wouldn't show it as it stands. Members can differ in their site and coverage, and their own records have the known errors."], "members": [{"member": "Si(100)-(2×1), with one H on each dimer atom", "note": "2p3/2 of surface Si bonded to 3 Si, and to Hf of the species; its sort is unchecked against measurements", "r²SCAN": -0.31, "HSE06": -0.26, "PBEsol": -0.26}, {"member": "hydroxylated monoclinic HfO₂(-111), with 2.3 terminal OH and 2.3 bridging OH per nm²", "note": "4f7/2 of surface Hf bonded to 6 O, and to N of the species; its sort is unchecked against measurements", "r²SCAN": 0.02, "HSE06": 0.05, "PBEsol": 0.0}, {"member": "hydroxylated α-Al₂O₃(0001), with 15.3 bridging OH per nm²", "note": "1s of surface O bonded to 2 Al, and to Hf of the species; its own record has a doubt; its sort is unchecked against measurements", "r²SCAN": -0.74, "HSE06": -0.72, "PBEsol": -0.71}, {"member": "α-cristobalite SiO₂(101) with 4.9 single silanols per nm²", "note": "1s of surface O bonded to Si, and to Hf of the species; its own record has a doubt; its sort is unchecked against measurements", "r²SCAN": -1.72, "HSE06": -1.72, "PBEsol": -1.66}, {"member": "β-Si₃N₄(0001) with 6.0 NH₂ and 6.0 NH per nm²", "note": "1s of surface N bonded to H and Si, and to Hf of the species; its sort is unchecked against measurements", "r²SCAN": -0.05, "HSE06": -0.04, "PBEsol": -0.05}], "agreement": {"margin": 0.1, "all methods": {"on_each_member's_sign": {"agree": 3, "disagree": 0, "too_close_to_tell": 2}, "on_each_pair's_order": {"agree": 9, "disagree": 0, "too_close_to_tell": 1}}, "HSE06 against r²SCAN": {"on_each_member's_sign": {"agree": 3, "disagree": 0, "too_close_to_tell": 2}, "on_each_pair's_order": {"agree": 9, "disagree": 0, "too_close_to_tell": 1}, "mean_difference": 0.022, "mean_absolute_difference_as_percent_of_the_mean_size": 3.9, "mean_absolute_difference_in_changes_between_members_as_percent_of_their_mean_size": 2.9}, "PBEsol against r²SCAN": {"on_each_member's_sign": {"agree": 3, "disagree": 0, "too_close_to_tell": 2}, "on_each_pair's_order": {"agree": 9, "disagree": 0, "too_close_to_tell": 1}, "mean_difference": 0.024, "mean_absolute_difference_as_percent_of_the_mean_size": 5.6, "mean_absolute_difference_in_changes_between_members_as_percent_of_their_mean_size": 5.0}}}]}